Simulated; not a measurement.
{"material": "amorphous Hf₉₃Mg₇ oxynitride with 23% N", "family": "amorphous high-κ oxides", "design": {"base": "Hf", "second": "Mg", "second_percent": 7, "third": null, "third_percent": 0, "fourth": null, "fourth_percent": 0, "nitrogen": 23}, "nominal_atomic_percent": {"Hf": 34.05, "Mg": 2.56, "N": 14.58, "O": 48.8}, "method": "One cell of this glass, which learned potentials quenched from the melt and DFT then relaxed. One cell's values scatter about the glass's. Springs kept the hot anions from pairing. So fast a quench leaves more disorder than a real glass has, and the composition may really crystallise or unmix. VASP then calculated the cells in r²SCAN+rVV10 at one k-point, without spin. A cell counts as relaxed if no force is over 0.15 eV/Å. A learned potential proposes how the ions follow a strain or a field, and directions in which it slides are pinned. That can leave one cell's modulus a fifth too high. The moduli are Voigt's averages, an upper bound. Neighbours are counted within 1.32 times the cation's usual distance to its three nearest anions, and their means are over the cations. The mean bond length averages each kind of bond's median. The formation energy is from the elements' crystals and molecules, whose runs had their own cutoff and k-meshes, with no correction. The electrons' responses are plain r²SCAN's. The spectrum is of independent electrons on a finer mesh, with the empty bands raised by HSE06's shift. Tauc's line is fitted where α is 30,000 to 200,000 per cm, and no gap is given where it ends well below the cells' lowest transitions. The index is at 633 nm, from ε∞ in a finite field, with that spectrum's dispersion.", "check_against_measurements": {"summary": "Against measurements on dense films and bulk glasses of oxides and oxynitrides, this method's mean error, and its root-mean-square error in a change, were: density 1% low and 5% (45 cases); Young's modulus 18% low and 21% (29 cases); index 1% high and 3% (34 cases); dielectric constant κ 3% low and 37% (76 cases); Tauc gap 13% low and 23% (31 cases, and 1 with no value). Over amorphous materials of all sorts, they were 1% high and 2% for 50 bond lengths, and 1% high and 13% for 53 coordination numbers. No formation energy or thermal conductivity was compared.", "properties": {"density": {"bar": "met", "least_change_taken_as_resolved": "12%"}, "Young's modulus": {"bar": "missed, with an error in a change of 21% (23% among films), against a bar of 11% and 64% for predicting no change", "least_change_taken_as_resolved": "26%"}, "refractive index": {"bar": "missed, with an error in a change of 4.1% among films, against a bar of 3.5% and 19% for predicting no change", "least_change_taken_as_resolved": "7%"}, "dielectric constant κ": {"bar": "missed, with an error in a change of 37% (45% among films), against a bar of 15% and 90% for predicting no change", "least_change_taken_as_resolved": "57%"}, "Tauc gap": {"bar": "missed, with an error in a change of 23%, against a bar of 9% and 39% for predicting no change", "least_change_taken_as_resolved": "26%"}, "mean bond length": {"bar": "missed, with an error in a change of 2.7% among films, against a bar of 2% and 22% for predicting no change", "least_change_taken_as_resolved": "4%"}, "mean coordination number": {"bar": "missed, with an error in a change of 13% (15% among films), against a bar of 10% and 69% for predicting no change", "least_change_taken_as_resolved": "17%"}}}, "atoms_in_the_cell": {"Hf": 33, "Mg": 2, "N": 14, "O": 47}, "density_g_per_cm3": 9.342, "youngs_modulus_gpa": 152.676, "mean_coordination": 6.057, "mean_bond_length_angstrom": 2.116, "formation_energy_ev_per_atom": -3.209, "bulk_modulus_gpa": 146.174, "shear_modulus_gpa": 57.574, "failures": [], "structure_from_the_learned_potential": {"cubic_cell_side_angstrom": 10.711, "positions_angstrom": {"Hf": [[3.339, 6.484, 7.439], [9.615, 5.758, 3.439], [3.832, 6.653, 1.93], [9.529, 4.08, 9.895], [4.692, 10.402, 1.851], [9.117, 7.275, 0.496], [7.078, 2.014, 1.679], [6.368, 0.72, 4.75], [8.978, 10.476, 2.78], [1.617, 1.018, 3.234], [1.572, 6.079, 10.343], [10.1, 5.896, 6.659], [6.943, 5.813, 5.621], [5.037, 3.509, 6.76], [3.458, 8.984, 4.36], [1.542, 3.968, 7.548], [8.051, 1.312, 7.68], [1.851, 6.007, 4.518], [0.425, 1.112, 7.633], [8.563, 8.702, 5.481], [6.844, 6.47, 8.662], [6.876, 7.907, 2.739], [7.988, 10.074, 10.34], [3.234, 0.529, 6.469], [0.191, 8.849, 8.474], [6.843, 4.936, 0.79], [9.275, 2.613, 4.9], [3.008, 9.18, 9.372], [0.146, 0.86, 0.168], [4.587, 3.305, 3.609], [1.43, 8.707, 1.514], [5.167, 1.169, 9.719], [5.948, 9.365, 7.629]], "Mg": [[4.217, 4.133, 10.027], [1.618, 3.802, 1.813]], "N": [[7.816, 7.109, 4.353], [4.898, 8.612, 2.863], [5.306, 1.262, 3.009], [8.155, 8.888, 1.467], [2.262, 10.571, 4.896], [1.723, 7.549, 8.717], [8.906, 0.831, 0.82], [6.759, 0.287, 8.841], [2.969, 7.834, 0.421], [8.285, 5.771, 10.011], [10.591, 6.758, 4.833], [1.64, 10.232, 7.803], [0.275, 7.104, 1.086], [7.995, 1.538, 3.584]], "O": [[5.426, 5.53, 7.3], [2.013, 2.118, 6.872], [0.072, 5.217, 8.608], [3.279, 4.377, 6.385], [7.466, 10.234, 6.404], [0.42, 4.49, 0.347], [5.78, 6.457, 1.707], [6.321, 0.255, 0.698], [8.578, 4.55, 4.654], [3.293, 7.355, 5.584], [5.639, 2.799, 0.146], [9.822, 9.674, 4.399], [9.654, 0.192, 8.812], [10.57, 3.837, 6.34], [8.215, 6.122, 1.959], [9.393, 8.644, 9.793], [9.618, 1.231, 6.332], [0.711, 4.851, 3.25], [0.523, 2.398, 9.181], [2.792, 5.0, 8.893], [1.125, 9.796, 10.396], [1.329, 1.905, 1.261], [4.506, 1.987, 5.475], [5.728, 4.343, 4.991], [8.457, 2.913, 8.678], [5.648, 5.452, 9.93], [6.747, 7.665, 6.734], [1.486, 5.855, 6.601], [8.138, 5.528, 7.192], [6.141, 3.798, 2.397], [4.862, 9.96, 5.69], [6.794, 8.39, 9.31], [3.849, 10.678, 10.689], [3.041, 5.054, 0.803], [0.001, 1.974, 3.829], [7.238, 9.709, 3.88], [0.248, 10.381, 2.069], [4.367, 8.03, 8.237], [2.748, 2.678, 3.195], [6.978, 2.224, 6.216], [2.784, 10.146, 2.43], [2.277, 7.591, 3.182], [9.699, 7.993, 7.095], [4.276, 10.572, 8.191], [3.572, 5.257, 3.457], [4.485, 2.695, 8.515], [8.302, 3.502, 0.836]]}}, "structure_relaxed_by_dft": {"cubic_cell_side_angstrom": 10.697, "positions_angstrom": {"Hf": [[3.339, 6.469, 7.431], [9.674, 5.799, 3.384], [3.829, 6.659, 1.942], [9.519, 4.073, 9.889], [4.699, 10.366, 1.845], [9.098, 7.272, 0.497], [7.071, 2.017, 1.67], [6.349, 0.721, 4.734], [8.977, 10.475, 2.78], [1.623, 1.004, 3.223], [1.584, 6.06, 10.351], [10.084, 5.87, 6.628], [6.944, 5.811, 5.598], [5.054, 3.51, 6.75], [3.437, 8.979, 4.358], [1.55, 3.962, 7.55], [8.023, 1.324, 7.659], [1.879, 5.983, 4.535], [0.405, 1.113, 7.612], [8.533, 8.721, 5.487], [6.823, 6.469, 8.642], [6.885, 7.883, 2.743], [7.982, 10.075, 10.304], [3.235, 0.545, 6.474], [0.198, 8.814, 8.448], [6.82, 4.941, 0.784], [9.272, 2.63, 4.876], [2.998, 9.17, 9.353], [0.163, 0.855, 0.155], [4.569, 3.31, 3.603], [1.411, 8.697, 1.53], [5.14, 1.161, 9.711], [5.934, 9.358, 7.613]], "Mg": [[4.209, 4.127, 10.023], [1.624, 3.777, 1.813]], "N": [[7.869, 7.106, 4.358], [4.892, 8.577, 2.868], [5.281, 1.253, 2.996], [8.141, 8.895, 1.464], [2.251, 10.567, 4.905], [1.728, 7.521, 8.696], [8.898, 0.847, 0.818], [6.733, 0.294, 8.825], [2.917, 7.793, 0.418], [8.267, 5.771, 9.987], [10.636, 6.754, 4.819], [1.636, 10.226, 7.805], [0.246, 7.061, 1.18], [7.958, 1.534, 3.591]], "O": [[5.425, 5.521, 7.281], [2.004, 2.111, 6.884], [0.055, 5.208, 8.589], [3.278, 4.377, 6.369], [7.441, 10.252, 6.403], [0.429, 4.472, 0.35], [5.773, 6.47, 1.681], [6.314, 0.266, 0.682], [8.634, 4.585, 4.65], [3.294, 7.344, 5.588], [5.632, 2.803, 0.134], [9.822, 9.663, 4.396], [9.612, 0.206, 8.797], [10.563, 3.797, 6.341], [8.18, 6.14, 1.962], [9.408, 8.641, 9.791], [9.587, 1.232, 6.299], [0.732, 4.809, 3.266], [0.511, 2.371, 9.194], [2.787, 4.992, 8.896], [1.119, 9.754, 10.387], [1.375, 1.886, 1.232], [4.495, 1.992, 5.463], [5.72, 4.352, 4.968], [8.445, 2.922, 8.66], [5.627, 5.456, 9.91], [6.738, 7.669, 6.706], [1.477, 5.834, 6.606], [8.119, 5.525, 7.179], [6.119, 3.791, 2.38], [4.839, 9.941, 5.695], [6.812, 8.398, 9.292], [3.826, 10.641, 10.685], [3.042, 5.036, 0.816], [10.666, 1.939, 3.775], [7.224, 9.689, 3.881], [0.255, 10.38, 2.063], [4.377, 8.004, 8.256], [2.727, 2.68, 3.21], [6.933, 2.245, 6.218], [2.788, 10.114, 2.45], [2.275, 7.578, 3.186], [9.681, 7.96, 7.076], [4.259, 10.556, 8.193], [3.581, 5.246, 3.446], [4.472, 2.687, 8.492], [8.295, 3.511, 0.839]]}}, "run_times": ["melt and quench on the learned potential PET-MAD-S 1.6 (with VASP's single points, to correct its pressure), 6 runs (95 to 98 atoms): 5,753 to 8,447 s each on 4 vCPUs (AMD EPYC).", "r²SCAN+rVV10 relaxation in VASP, 6 runs (95 to 98 atoms): 296 to 729 s each on 16 vCPUs (AMD EPYC).", "r²SCAN response to a field in VASP, 4 runs (96 to 98 atoms): 1,093 to 2,179 s each on 16 vCPUs (AMD EPYC).", "r²SCAN+rVV10 force constants in VASP, 4 runs (96 to 98 atoms): 425 to 763 s each on 16 vCPUs (AMD EPYC, Intel Xeon).", "r²SCAN+rVV10 elastic constants in VASP, 5 runs (95 to 98 atoms): 997 to 2,513 s each on 16 vCPUs (AMD EPYC).", "HSE06 levels in VASP, 4 runs (96 to 98 atoms): 196 to 354 s each on 16 vCPUs (AMD EPYC, Intel Xeon).", "r²SCAN optical spectrum in VASP, 4 runs (96 to 98 atoms): 511 to 780 s each on 16 vCPUs (AMD EPYC).", "r²SCAN+rVV10 elastic constants in VASP, with no result: 1,072 s on 16 vCPUs (AMD EPYC)."]}